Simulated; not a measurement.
{"formula": "Ba5Sb", "space_group": "C2/m", "property": "plasma frequency and Fermi velocity", "method": {"name": "r²SCAN", "program": "The DFT code and BoltzTraP2 26.3.1", "known_error": "In our tests on 28 metals, its plasma frequencies missed the measured ones by 13% in the median and were mostly too high, most of all in the magnets Fe and FeSn, at 1.7 and 2.6 times the measured."}, "notes": ["BoltzTraP2 interpolated the bands from 448 irreducible k-points. The sums over the Fermi surface are at 300 K, without spin–orbit coupling. The plasma frequency is Drude's, unscreened. All electrons are taken to have one mean free path λ, which isn't calculated. Correlations that make electrons heavier are left out.", "These are the figures of the magnetic order that is given, and can change much with that order."], "caution": "The crystal's structure or ground state is in some doubt; see the notes after the results.", "structure": {"cell": {"a": 15.456, "b": 4.514, "c": 11.147, "beta": 116.93}, "sites": [["Ba", "2a", 0, 0, 0], ["Ba", "4i", 0.3369, 0, 0.2329], ["Ba", "4i", 0.3793, 0, 0.6151], ["Sb", "2c", 0, 0, 0.5]], "relaxed_in": "r²SCAN", "starting_structure": "a calculated one from the Alexandria database"}, "values": {"plasma_frequency_eV": 1.76, "rms_fermi_velocity_1e5_m_per_s": 2.8, "resistivity_times_mean_free_path_1e-16_ohm_m2": 49.0, "lowest_plasma_frequency_eV": 1.61, "highest_plasma_frequency_eV": 1.99, "resistivity_times_mean_free_path_along_best_axis_1e-16_ohm_m2": 40.0, "resistivity_times_mean_free_path_along_worst_axis_1e-16_ohm_m2": 58.0, "spin_polarisation_of_current_percent": -1}, "ground_state": {"method": "r²SCAN", "program": "dft", "energy_above_hull_meV_per_atom": 82, "magnetic_order": "ferromagnetic"}, "notes_on_the_results": {"notes": ["The plasma frequency is 1.99 eV at 19° from c, 1.65 along b and 1.61 at 19° from the normal to the bc plane, with a root mean square of 1.76.", "The resistivity times λ is 40.0 × 10⁻¹⁶ Ω m² at 19° from c, 52.6 along b and 58.0 at 19° from the normal to the bc plane, with a harmonic mean of 49.0.", "The mean plasma frequency is 1.24 eV for the majority spin and 1.25 eV for the minority spin, which add in squares. In these sums the two spins have 0.42 and 0.45 states per eV and atom, with root-mean-square velocities of 2.84 and 2.76 × 10⁵ m/s. With one relaxation time, the current's spin polarisation is 1%, in favour of the minority spin.", "The remaining notes are on the crystal's structure and ground state.", "DFT often gives a metal weak moments that the real one lacks, so this one's may not be real."]}, "run_times": {"this_property": ["r²SCAN single point with band energies, 5 runs (6 atoms, 288 k-points, spin-polarised): from 32 s (bands at 198 k-points) to 47 s (bands at 448 k-points) on 16 vCPUs, summing to 3.3 min.", "BoltzTraP2, band interpolation and Boltzmann transport, 3 runs (6 atoms, 9 bands): from 5 s (69 irreducible k-points) to 7 s (448 irreducible k-points) on 4 vCPUs (AMD EPYC), summing to 17 s.", "Together these used 54 vCPU-minutes."]}}